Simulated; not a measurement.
{"formula": "BaAgSF", "space_group": "P4/nmm", "property": "point defect", "of": {"defect": "S vacancy"}, "method": {"name": "r²SCAN supercell at one k-point, searched from several starting structures in PBEsol, corrected for its size, and set against HSE06's band edges", "program": "VASP 6.6.1, with our DFT code for the band edges and the permittivity, and pydefect 0.10.1 for the correction", "known_error": "Seven anion vacancies' levels were 0.6 eV from measured ones on average; formation energies were 0.5 eV off for Schottky and Frenkel pairs, nearly all in halides, and a like calculation of neutral oxygen vacancies was 0.8 eV off."}, "notes": ["Charges from +2 to 0 were calculated, in a supercell of 48 atoms whose images lie 9.5 Å apart. There, at one mean-value k-point, away from Γ, VASP relaxed six defect structures with PBEsol, and then, with r²SCAN, the best at each charge that the defect held. A relaxation stops, often at its first step in the second functional, once it is predicted to gain under 4 meV more in the first or 8 meV in the second, and that gain is counted. One that runs out of steps may have up to 50 meV left. The size correction (after Kumagai and Oba) uses a static permittivity of 12.3 to 17.7 by axis.", "F₂ is taken as no richer than at 1000 K and 1 bar, and all else is at 0 K.", "The remaining notes are on the crystal's structure and ground state.", "r²SCAN puts Cu's and Ag's filled d levels too high, so such a compound's gap is typically 0.6 to 1.1 eV too narrow, and can close."], "caution": "Some of these results are doubtful; see the notes after them.", "structure": {"origin_choice": 2, "cell": {"a": 4.245, "c": 9.37}, "sites": [["Ag", "2a", 0.75, 0.25, 0], ["Ba", "2c", 0.25, 0.25, 0.3339], ["S", "2c", 0.25, 0.25, 0.8239], ["F", "2b", 0.75, 0.25, 0.5]], "relaxed_in": "r²SCAN", "starting_structure": "a calculated one from the Materials Project"}, "values": {"host_band_gap_eV": 2.52, "stable_charges": [2, 0], "further_charges_may_be_stable": true, "transition_levels": [{"charges": "+2/0", "above_valence_band_eV": 0.87, "below_conduction_band_eV": 1.66}], "formation_energy_with_fermi_level_at_valence_band_top_eV": {"+2": 0.0, "+1": 0.87, "0": 1.74}, "formation_energy_with_fermi_level_in_mid_gap_eV": 1.74, "growth_for_these_energies": {"favours_the_defect": "most", "chemical_potentials_from_elements_at_0_K_eV": {"S": -0.78}, "in_equilibrium_with": ["elemental Ag", "solid BaF₂ from the Materials Project", "solid BaS from the Materials Project"]}, "opposite_growth": {"chemical_potentials_from_elements_at_0_K_eV": {"S": 0.0}, "in_equilibrium_with": ["elemental S"], "adds_to_formation_energy_eV": 0.78}, "capture_of_a_carrier": {"charge_before": 2, "captures": "electron", "zero_phonon_line_eV": 1.65, "relaxation_energy_eV": 0.85, "mean_phonon_energy_meV": 16, "huang_rhys_factor": 53.3, "classical_barrier_to_nonradiative_capture_eV": 0.19, "emission_peak_if_radiative_eV": 0.8, "emission_width_at_300_K_eV": 0.5}}, "ground_state": {"method": "r²SCAN", "program": "our DFT code", "energy_above_hull_meV_per_atom": 0, "magnetic_order": "none"}, "notes_on_the_results": {"notes": ["Aligned by the mean electrostatic potential, HSE06's valence-band top lies 0.47 eV below r²SCAN's, and its conduction-band bottom 0.18 eV above r²SCAN's, whose gap is 1.87 eV with the supercell's settings. Unless it is said below, a deep level stays put while those edges move, so its depth changes by that edge's shift.", "The level (+2/0) takes more than one electron at once, but there the charge +1 lies 0.00 eV higher, so near that a negative U isn't shown.", "At a charge of +2, its 4 nearest Ag (at first 2.69 Å away) move about 0.25 Å outwards. At a charge of 0, its 4 nearest Ag (at first 2.69 Å away) move about 0.25 Å inwards.", "At a charge of +2 the defect can capture an electron from the conduction-band bottom, which frees 1.65 eV. The atoms then move, by 7.9 amu^½ Å in mass-weighted distance, and give 0.85 eV to phonons, so the emission peaks at 0.80 eV. Of that relaxation, 0.27 eV is the correction for the cell's size, mostly for the ions' polarisation beyond it. The motion and its forces are only those within the cell. By the forces that set off that motion, the phonons' mean energy is 16 meV, and so the Huang–Rhys factor is 53. That makes the band 0.27 eV wide at half its height in the cold, and 0.50 eV at 300 K. The two states' parabolas cross 0.19 eV up, which is the classical barrier to capture without light. Any error in HSE06's gap passes into these energies. This capture is at the level (+2/+1), 0.87 eV above the valence-band top and 1.65 eV below the conduction-band bottom. That isn't among the levels above, since the state at a charge of +1 misses being stable by 0.00 eV where it comes nearest. In that state, with one unpaired electron, its 4 nearest Ag (at first 2.69 Å away) move about 0.1 Å inwards. Stiff modes rule the phonons' mean energy, so the Huang–Rhys factor is a lower bound. In our tests in GaN, this method's emission peaks were 0.15 to 0.9 eV too low.", "No run was made at a negative charge, since the search stops where PBEsol shows no level of the defect's own for more electrons, so such a state isn't ruled out.", "HSE06 often makes so wide a gap too narrow, by a few tenths of an eV or, in the widest, by over 2 eV, so levels may lie further from one edge or both than is given, and one just inside the true gap may be missed. The edges' error also passes into the formation energies of charged states, and of those with a shallow or localised carrier."]}, "run_times": {"this_property": ["Our DFT code, r²SCAN single point (8 atoms, 64 k-points): 4 s on 4 vCPUs (Intel Xeon 6975P-C).", "Our DFT code, HSE06 single point (8 atoms, 64 k-points): 10 s on 16 vCPUs (AMD EPYC).", "Our DFT code, r²SCAN single point with band energies (8 atoms, 147 k-points, bands at 4 k-points): 12 s on 4 vCPUs (Intel Xeon Platinum 8259CL).", "Our DFT code, r²SCAN DFPT Γ-point phonons, permittivity and Born charges with their ground state (8 atoms, 100 k-points, further k-points of its own for the field's response): 27 s on 16 vCPUs (AMD EPYC).", "pydefect, finite-size charge corrections, 8 runs: 3 to 4 s each on 4 vCPUs (Intel Xeon), summing to 28 s.", "Its runs, timed or not, include those on the perfect crystal, and any on an element, but not those behind its hull of competing phases."]}}